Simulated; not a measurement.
{"formula": "In5Ti2Cl12", "space_group": "C2/m", "property": "relaxed structure and formation energy", "method": {"name": "r²SCAN+U+rVV10 (U = 1.4 eV on Ti)", "program": "dft", "known_error": "On oxides and halides with a U in our tests, it missed measured formation enthalpies by 0.03 eV per atom and volumes by 2% on average. Its competing phases and elements may have used any of our builds. Put on one zero, their energies agreed within 0.13 meV per atom in nine of ten, but about one magnetic run in fifty ended in another state."}, "notes": ["DFT took every step of the relaxation. No distortion of lower symmetry was looked for, except any that an order of spins or orbitals brings, so the crystal may be unstable against one.", "The hull is built from a list of measured and predicted phases of these elements, in the same method. Most of those were relaxed by a learned potential and then loosely by DFT, which in a few left the potential's cell as it was.", "The energies of the metals with a U, and of O₂, F₂ and Cl₂, each have a shift that is fitted to measured formation enthalpies.", "A label such as In1 counts that element's sites, in the structure's order.", "The formation energy is relative to fcc In, Ti's fitted energy and Cl₂'s fitted energy.", "Our list of phases has no other structure of this formula, so none was compared.", "Its gap is called direct or indirect in the zone of the magnetic cell, which is twice as large as the crystal's primitive cell and folds its bands.", "In our tests on five chlorides and bromides, the gap in r²SCAN with a U was up to 1.5 eV too narrow.", "r²SCAN+U+rVV10 can choose the wrong magnetic order, or give one to a crystal that really has none.", "A U can give moments to a compound with one d electron that really has none, as it does the metal SrVO₃, and VO₂, whose ions really pair."], "caution": "Some of these results are doubtful; see the notes after them.", "structure": {"cell": {"a": 15.644, "b": 7.279, "c": 8.769, "beta": 92.74}, "sites": [["In", "2a", 0, 0, 0], ["In", "4i", 0.2879, 0, 0.1954], ["In", "4i", 0.2715, 0, 0.7563], ["Ti", "4h", 0, 0.2593, 0.5], ["Cl", "4i", -0.021, 0, 0.3136], ["Cl", "4i", 0.5145, 0, 0.6984], ["Cl", "8j", 0.1473, 0.2493, 0.4714], ["Cl", "8j", 0.1302, 0.2479, 0.0221]], "relaxed_in": "r²SCAN+U+rVV10 (U = 1.4 eV on Ti)", "before_relaxation": {"source": "a calculated one from the Alexandria database", "space_group": "C2/m", "cell": {"a": 17.097, "b": 7.283, "c": 10.304, "beta": 103.76}, "sites": [["In", "2a", 0, 0, 0], ["In", "4i", 0.3003, 0, 0.1366], ["In", "4i", 0.313, 0, 0.7081], ["Ti", "4h", 0, 0.2402, 0.5], ["Cl", "4i", 0.0004, 0, 0.3322], ["Cl", "4i", 0.4991, 0, 0.6593], ["Cl", "8j", 0.1378, 0.2457, 0.5558], ["Cl", "8j", 0.1532, 0.2514, 0.0743]]}}, "values": {"formation_energy_eV_per_atom": -1.348, "energy_above_hull_meV_per_atom": 54, "band_gap_eV": 0.23, "gap_is_direct": false, "least_direct_gap_eV": 0.41, "density_g_per_cm3": 3.65, "volume_Å3_per_atom": 26.25, "magnetic_order": "antiferromagnetic", "kind_of_order_is_decided_in_this_method": true, "net_moment_μB_per_formula_unit": 0.0, "dimensions_of_bonding": 3, "is_polar": false, "nearest_neighbours_Å": {"Ti–Cl": 2.33, "In–Cl": 2.72}, "neighbours": {"In1": "6 Cl (4 at 2.72 and 2 at 2.78 Å) [InCl₆ octahedron, angles 83 to 97°]", "In2": "7 Cl at 2.98 to 3.55 Å [2 more Cl at 3.81 Å]", "In3": "6 Cl (2 at 3.03, 2 at 3.04 and 2 at 3.58 Å) [3 more Cl at 3.75 to 3.86 Å]", "Ti": "6 Cl (2 at 2.33, 2 at 2.47 and 2 at 2.51 Å) [TiCl₆ octahedron, angles 82 to 94°]", "Cl1": "2 Ti at 2.51 Å (98° apart) and 1 In at 2.78 Å", "Cl2": "2 Ti at 2.47 Å (90° apart) and 1 In at 3.19 Å", "Cl3": "1 Ti at 2.33 Å and 3 In (1 at 3.03, 1 at 3.55 and 1 at 3.58 Å)", "Cl4": "4 In at 2.72 to 3.36 Å"}, "shortest_distances_of_other_pairs_Å": {"Ti–Ti": 3.5, "In–In": 3.79}, "lowest_mixture_of_other_formulas": [{"formula": "In7Cl9", "space_group": "Pa-3", "share_of_atoms": 0.561, "formation_energy_eV_per_atom": -1.074, "structure_is_from": "the Materials Project"}, {"formula": "TiCl3", "space_group": "P-1", "share_of_atoms": 0.421, "formation_energy_eV_per_atom": -1.898, "structure_is_from": "the Materials Project"}, {"formula": "In", "share_of_atoms": 0.018}], "energy_above_that_mixture_meV_per_atom": 54}, "notes_on_the_results": {"notes": ["The crystal's relaxation moved far from the starting structure.", "Through its 6 Cl, In1 shares edges with 2 In, and corners with 8 In (In–Cl–In 135 to 143°) and 4 Ti. Through its 7 Cl, In2 shares edges with 7 In and 2 Ti, and corners with 2 In. Through its 6 Cl, In3 shares edges with 6 In, and corners with 2 In (In–Cl–In 143°) and 4 Ti. Through its 6 Cl, Ti shares edges with 2 In and 2 Ti, and corners with 6 In.", "Occupations of the d shells' natural orbitals, out of 1 for each spin, with U = 1.4 eV on Ti: Ti, majority 0.98, 0.30, 0.19, 0.13, 0.12 and minority 0.26, 0.19, 0.11, 0.10, 0.06.", "The electrons with a U may settle in several states, and this is the lowest that a search found in this cell."]}, "run_times": {"relaxation_and_ground_state": ["The learned potential PET-MAD, first guess at the structure, which DFT may not use (19 atoms): 16 s on 4 vCPUs (Intel Xeon).", "r²SCAN+U+rVV10 single point, 50 runs: from 6 s (38 atoms, 8 k-points, spin-polarised, light settings) to 1.8 min (38 atoms, 36 k-points, spin-polarised, light settings) on 16 vCPUs, summing to 29 min.", "r²SCAN+U+rVV10 search for the lowest filling of the orbitals, 2 runs (19 atoms, 9 k-points, spin-polarised, light settings): 11 to 22 min each on 4 vCPUs (Intel Xeon).", "r²SCAN+U+rVV10 search for the lowest filling of the orbitals, 2 runs (38 atoms, 4 k-points, spin-polarised, light settings): 20 to 26 s each on 16 vCPUs (AMD EPYC).", "r²SCAN+U+rVV10 relaxation, 20 runs (spin-polarised): from 15 s (19 atoms, 90 k-points, 2 steps) to 6.2 min (19 atoms, 90 k-points, 8 steps) on 16 vCPUs, summing to 63 min.", "r²SCAN+U+rVV10 single point with band energies, 2 runs (38 atoms, 120 k-points, spin-polarised): 55 s (bands at 44 k-points) and 3.4 min (bands at 107 k-points) on 16 vCPUs.", "Together these used 28 vCPU-hours."]}}